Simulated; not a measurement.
{"formula": "BaMg(CO3)2", "space_group": "R-3c", "property": "dielectric response", "method": {"name": "r²SCAN perturbation theory, at 0 K", "program": "dft", "known_error": "In our tests against measurements, in r²SCAN, electronic permittivities of main-group and closed-shell compounds were typically 4% too high (65 crystals), and static ones under 20 were 4% off (85, mostly measured at room temperature)."}, "notes": ["The indices and the reflectance, at normal incidence, hold well below the gap and above the vibrations, and the polarisability is by Clausius and Mossotti's relation. A single permittivity is a mean over directions, and the single index and the reflectance follow from the mean electronic permittivity. The principal indices are listed lowest first, and the birefringence is their spread.", "Tensors have x along a and y in the plane of a and b, and a Born tensor is that of the atom at its site's listed position, with a row for each direction of the field.", "The listed frequencies are harmonic, at Γ and transverse, with each degenerate set given once. Stability away from Γ wasn't calculated.", "The remaining notes are on the crystal's structure and ground state.", "The gap in r²SCAN is typically 20 to 30% too narrow, by our tests."], "structure": {"cell": {"a": 5.025, "c": 33.491}, "sites": [["Ba", "6a", 0, 0, 0.25], ["Mg", "6b", 0, 0, 0], ["C", "12c", 0, 0, 0.1306], ["O", "36f", 0.0418, 0.482, 0.2962]], "relaxed_in": "r²SCAN", "starting_structure": "a calculated one from the Materials Project"}, "values": {"static_permittivity": 10.4, "electronic_permittivity": 2.69, "ionic_permittivity": 7.66, "refractive_index": 1.64, "principal_refractive_indices": [1.525, 1.696, 1.696], "birefringence": 0.171, "reflectance_below_the_gap": 0.059, "electronic_polarisability_Å3_per_formula_unit": 10.5, "static_permittivity_tensor": [[8.63, 0, 0], [0, 8.63, 0], [0, 0, 13.8]], "electronic_permittivity_tensor": [[2.88, 0, 0], [0, 2.88, 0], [0, 0, 2.33]], "born_charges_e": [{"site": "Ba", "mean": 2.64, "tensor": [[2.71, 0, 0], [0, 2.71, 0], [0, 0, 2.5]]}, {"site": "Mg", "mean": 2.37, "tensor": [[2.46, -0.11, 0], [0.11, 2.46, 0], [0, 0, 2.2]]}, {"site": "C", "mean": 2.14, "tensor": [[3.06, 0.06, 0], [-0.06, 3.06, 0], [0, 0, 0.3]]}, {"site": "O", "mean": -1.55, "tensor": [[-1.97, -0.55, 0.04], [-0.61, -1.79, -0.11], [0.12, -0.03, -0.89]]}], "infrared_active_frequencies_cm-1": [56, 78, 122, 196, 205, 247, 344, 351, 363, 700, 702, 867, 1125, 1447, 1472], "permittivity_that_each_adds": [3.31, 0.04, 1.92, 0.2, 0.43, 0.0, 1.0, 0.1, 0.29, 0.01, 0.0, 0.02, 0.0, 0.33, 0.01], "other_optical_frequencies_cm-1": [36, 45, 96, 107, 116, 122, 123, 187, 244, 273, 300, 301, 430, 700, 701, 874, 878, 878, 1126, 1126, 1126, 1430, 1453], "highest_polar_longitudinal_frequency_cm-1": 1575}, "measured": ["Measured: refractive index 1.694 (at 589 nm, in the basal plane, 298 K, immersion).", "Measured: refractive index 1.519 (at 589 nm, along c, 298 K, immersion)."], "ground_state": {"method": "r²SCAN", "program": "dft", "energy_above_hull_meV_per_atom": 1, "magnetic_order": "none"}, "notes_on_the_results": {"notes": ["Of the 7.66 that the ions add to the mean permittivity, 3.31 comes from the vibration at 56 cm⁻¹ (kinetic energy 66% O and 29% Ba), 1.92 from that at 122 cm⁻¹ (50% Ba and 35% O) and 1.00 from that at 344 cm⁻¹ (71% Mg and 28% O). The polar vibrations' mean frequency, weighted by what each adds and taken over inverse squares, is 79 cm⁻¹.", "The lowest optical vibration's kinetic energy is 50% O and 43% Ba, and the highest one's 73% C and 27% O.", "The structure's symmetry forbids piezoelectricity."]}, "run_times": {"this_property": ["r²SCAN DFPT Γ-point phonons, permittivity and Born charges with their ground state (20 atoms, 49 k-points, further k-points of its own for the field's response): 29 s on 16 vCPUs (AMD EPYC)."]}}